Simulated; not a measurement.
{"formula": "MgCdSi2P4", "space_group": "I-4", "property": "point defect", "of": {"defect": "In on Cd's site"}, "method": {"name": "HSE06 supercell at one k-point, with the atoms held where r²SCAN left them after a search in PBEsol, and corrected for its size", "program": "VASP 6.6.1, with our DFT code for the band gap and the permittivities, and pydefect 0.10.1 for the correction", "known_error": "Twenty donors' levels were 0.13 eV from measured ones on average, but the eight deeper than 0.1 eV were 0.3 off and the worst 1.2."}, "notes": ["Charges from +1 to −1 were calculated, in a supercell of 48 atoms whose images lie 10.4 Å apart. There, at one mean-value k-point, away from Γ, VASP relaxed eight defect structures with PBEsol, and then, with r²SCAN, the best at each charge that the defect held. A relaxation stops, often at its first step in the second functional, once it is predicted to gain under 4 meV more in the first or 8 meV in the second, and that gain is counted. One that runs out of steps may have up to 50 meV left. The size correction (after Kumagai and Oba) uses a static permittivity of 10.9 to 11.1 by axis.", "Only the nearest neighbours are listed, so longer bonds may be left out.", "A shallow level's depth isn't the hybrid's own, since the model takes its mass and permittivity from the study in r²SCAN.", "The remaining notes are on the crystal's structure and ground state.", "The gap in r²SCAN is typically 20 to 30% too narrow, by our tests."], "values": {"host_band_gap_eV": 2.11, "stable_charges": [1, 0], "transition_levels": [{"charges": "+1/0", "above_valence_band_eV": 2.07, "below_conduction_band_eV": 0.04, "kind": "shallow donor"}]}, "structure": {"cell": {"a": 5.702, "c": 10.355}, "sites": [["Mg", "2a", 0, 0, 0], ["Cd", "2c", 0, 0.5, 0.25], ["Si", "2b", 0, 0, 0.5], ["Si", "2d", 0, 0.5, 0.75], ["P", "8g", 0.2056, 0.253, 0.6231]], "relaxed_in": "r²SCAN", "starting_structure": "a calculated one from the Open Quantum Materials Database"}, "ground_state": {"method": "r²SCAN", "program": "our DFT code", "energy_above_hull_meV_per_atom": 0, "magnetic_order": "none"}, "notes_on_the_results": {"notes": ["VASP then ran HSE06 on two of the defect's structures and on the perfect cell, with the atoms held. Those are the states that were stable in r²SCAN or might become so, and the hybrid hasn't tested any other charge. The valence-band top is the perfect cell's highest level, moved by r²SCAN's step from its k-point to the true top, and the gap of 2.1 eV is HSE06's by our DFT code.", "As the Fermi level rises through the gap, the defect's charge goes from +1 to 0. (+1/0) is shallow: no deeper state of its electron was found, and a hydrogen-like model with a calculated band mass of 0.4 free-electron masses binds it by roughly 0.044 eV. No negative state was found to be stable in the gap.", "Counting from the valence-band top, the study from r²SCAN's energies, in the same gap, has (+1/0) shallow, about 0.044 eV from the conduction-band bottom by a hydrogen-like model.", "At a charge of +1, it has 4 P at 2.56 Å, where Cd had 4 P at 2.57 Å."]}, "run_times": {"this_property": ["Our DFT code, r²SCAN single point (8 atoms, 4×4×4 k-mesh): 4 s on 4 vCPUs (AMD EPYC 9R05).", "Our DFT code, HSE06 single point with band energies (8 atoms, 4×4×4 k-mesh, bands at 2 k-points): 31 s on 16 vCPUs (AMD EPYC).", "Our DFT code, r²SCAN single point with band energies (8 atoms, 5×5×5 k-mesh, bands at 4 k-points): 8 s on 4 vCPUs (Intel Xeon 6975P-C).", "Our DFT code, r²SCAN DFPT Γ-point phonons, permittivity and Born charges with their ground state (8 atoms, 5×5×5 k-mesh, further k-points of its own for the field's response): 2.2 min on 4 vCPUs (Intel Xeon Platinum 8488C).", "pydefect, finite-size charge corrections, 9 runs: 2 to 3 s each on 4 vCPUs, summing to 21 s.", "Its runs, timed or not, include those on the perfect crystal, and the semilocal search for the defect's structures."]}}